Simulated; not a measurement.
{"formula": "La3YTi4O14", "space_group": "R-3m", "property": "surface energy and band edges", "of": {"face": "(1 1 -2 0)", "terminations": ["4 O, with La2Ti2 at 0.37 Å beneath it as cut", "LaYTi2O6, with 4 O at 1.46 Å beneath it as cut"]}, "method": {"name": "r²SCAN on a slab", "program": "dft"}, "notes": ["The cut breaks 7.9 La–O (2.28 to 2.59 Å), 7.9 Ti–O (1.98 Å) and 2.6 Y–O (2.56 Å) bonds per nm², for the two new faces together.", "The slab's two sides differ, so its energy and stress are their means, and any pair of numbers is in the order of the terminations.", "The slab is bare and stoichiometric. A learned potential (PET-OMat) chose its cut.", "The remaining notes are on the crystal's structure and ground state.", "In a wide-gap oxide of Ti, V, Nb, Ta, Mo or W, the gap in r²SCAN is typically 0 to 15% below the measured edge of absorption, by our tests."], "caution": "Some of these results are doubtful; see the notes after them.", "values": {"mean_surface_energy_J_per_m2": null, "ionisation_energy_eV": null, "electron_affinity_eV": null}, "structure": {"cell": {"a": 7.314, "c": 17.926}, "sites": [["La", "9d", 0.5, 0, 0.5], ["Y", "3a", 0, 0, 0], ["Ti", "3b", 0, 0, 0.5], ["Ti", "9e", 0.5, 0, 0], ["O", "6c", 0, 0, 0.1188], ["O", "18h", 0.1321, 0.8679, 0.441], ["O", "18h", 0.134, 0.866, 0.6902]], "relaxed_in": "r²SCAN", "starting_structure": "a calculated one from the Materials Project", "slab": {"atoms": 110, "thickness_A": 18.3, "surface_cell": {"a": 7.32, "b": 10.35, "gamma": 90.0}}}, "ground_state": {"method": "r²SCAN", "program": "dft", "energy_above_hull_meV_per_atom": 50, "magnetic_order": "none"}, "notes_on_the_results": {"notes": ["As cut, the slab has an electric field inside, from a polar cut or from charge that passes between its sides, and it wasn't relaxed. Another termination of this face needn't have one. Such a field tilts a slab's levels, and makes its energy depend on its thickness. So its figures are unreliable, and none is given as a value."], "on_the_method": {"known_error": "None applies, since it gives no value."}}, "run_times": {"this_property": ["The learned potential PET-OMat, first guess at the structure, which DFT may not use (22 atoms): 15 s on 4 vCPUs (AMD EPYC).", "The learned potential PET-OMat, screening and relaxations of candidate slabs, 6 runs (at most 128 atoms): from 93 s (1 face) to 6.6 min (12 faces) on 16 vCPUs, summing to 18 min.", "r²SCAN single point, 21 runs: from 16 s (22 atoms, 66 k-points) to 5.2 min (110 atoms, 48 k-points, cell with vacuum) on 16 vCPUs, summing to 37 min.", "r²SCAN single point, 4 runs (176 atoms, 32 k-points, cell with vacuum): 7.5 to 8.2 min each on 32 vCPUs (AMD EPYC), summing to 31 min.", "r²SCAN single point, 5 runs (22 atoms): from 11 s (45 k-points) to 26 s (99 k-points) on 4 vCPUs (Intel Xeon), summing to 82 s.", "r²SCAN relaxation in a fixed cell, 2 runs (6 k-points, cell with vacuum): 45 s (66 atoms, 7 steps) and 2.2 min (110 atoms, 14 steps) on 16 vCPUs (AMD EPYC).", "r²SCAN single point with band energies (110 atoms, 6 k-points, bands at 17 k-points, cell with vacuum): 1.8 min on 16 vCPUs (AMD EPYC).", "r²SCAN single point with band energies (22 atoms, 3×3×3 k-mesh, bands at 1 k-point): 5 s on 4 vCPUs (Intel Xeon).", "HSE06 single point with band energies (22 atoms, 3×3×3 k-mesh, bands at 5 k-points): 31 s on 16 vCPUs (AMD EPYC).", "Together these used 33 vCPU-hours.", "These runs were for 9 cuts of its faces together."]}}